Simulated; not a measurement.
{"formula": "BaSrTi2O6", "space_group": "I4mm", "property": "quasiparticle band gap", "method": {"name": "G₀W₀ from r²SCAN with the DFT code's correction for the incomplete basis, without phonons or spin–orbit coupling, but for the values that name the coupling", "program": "The DFT code, with the basis correction from", "known_error": "In our tests on 28 compounds of Ti, V or Cr, G₀W₀ from r²SCAN with the basis correction and the self-energy's diagonal alone missed 9 measured band gaps by 0.3 eV on average (by 6% in the median) and by 0.9 at worst, and was too wide in 7 and too narrow in 2. It lay from 0.27 eV below to 2.61 eV above the 19 measured optical gaps, which excitons can lower, and differed from them by 32% in the median. Spin–orbit coupling was included in 24 of those tests."}, "notes": ["For the gap with spin–orbit coupling, each band edge is moved as the coupling moves it in r²SCAN.", "Excitons absorb light below this gap: by some tens of meV in a covalent semiconductor, by up to several tenths of an eV in an oxide, and by 1 to 4 eV where molecular ions or separate groups, such as NO₂⁻ or VO₄³⁻, hold them.", "Coordinates of k are in the reciprocal axes of the conventional cell."], "structure": {"cell": {"a": 5.574, "c": 8.021}, "sites": [["Ba", "2a", 0, 0, 0], ["Sr", "2a", 0, 0, 0.4944], ["Ti", "4b", 0, 0.5, 0.2428], ["O", "4b", 0, 0.5, 0.0125], ["O", "8c", 0.2489, 0.2489, 0.2593]], "relaxed_in": "r²SCAN", "starting_structure": "an ordered model of a disordered alloy, made by putting other elements into a structure from the Materials Project or the Crystallography Open Database and relaxing it with the learned potential PET-OMat"}, "values": {"band_gap_eV": 3.41, "gap_type": "direct, or nearly so", "valence_top_at": "Γ", "conduction_bottom_at": "Γ", "least_direct_gap_eV": 3.41, "numerical_error_eV": 0.25, "quasiparticle_weight_at_valence_top": 0.74, "quasiparticle_weight_at_conduction_bottom": 0.75, "gap_between_the_same_states_in_r²SCAN_eV": 2.26, "gap_between_the_same_states_with_bare_exchange_eV": 14.4, "band_gap_with_spin_orbit_eV": 3.41, "least_direct_gap_with_spin_orbit_eV": 3.41}, "measured": ["Measured on BaSrTi2O6 (alloy, Pm-3m): band gap 3.46 eV (film, optical absorption edge).", "Measured on Ba0.5Sr0.5TiO3 (alloy, Pm-3m): optical gap 3.05 eV (film, spin-coated at 5500 rpm on Si, annealed at 850 C, Tauc plot from reflectance).", "Measured on Ba0.5Sr0.5TiO3 (alloy, Pm-3m): optical gap 3.96 eV (film).", "Measured on BaSrTi2O6 (alloy, Pm-3m): smallest direct gap 3.96 eV (film, optical transmittance)."], "ground_state": {"method": "r²SCAN", "program": "dft", "energy_above_hull_meV_per_atom": 10, "band_gap_eV": 2.26, "magnetic_order": "none"}, "notes_on_the_results": {"notes": ["Other k-points, in another valley or along a flat band, lie so near an edge in energy that whether the gap is direct is too close to tell. Taken at face value, the valence band is 0.01 eV lower at a point near k = (0, 0, 0.33) than at Γ, and the conduction band is 0.03 eV higher at a point near k = (0, 0, 0.33) than at Γ.", "On 64 k-points, with the screening and the empty bands cut off at 100 eV, G₀W₀'s gap is an unconverged 3.43 eV between the final edge states. Extrapolating the mesh, from 16 and 64 points, changes that by 0.00 eV. The DFT code's own correction for the incomplete basis, taken from two further runs on that finer mesh, one without it and one with it and with the program's own choice of bands and screening cutoff, changes it by −0.02 eV. The numerical error is about ±0.25 eV, mostly from the basis. The basis's share of that error isn't measured for this crystal, but is taken as 40% of the correction, and at least 0.25 eV.", "The compact d levels of Ti converge very slowly with the basis in GW, so where they form a band edge, the gap rests on the DFT code's correction for that basis, and may be off by a few tenths of an eV. Its accuracy isn't established for Ti, where the error may be larger.", "Spin–orbit coupling changes r²SCAN's gap by under 0.02 eV.", "As is usual, this G₀W₀ takes only the self-energy's diagonal, and linearises the quasiparticle equation. The weights Z are from the runs without the basis correction.", "The DFT code gives the quasiparticle levels and their correction for the basis, and our own scripts extrapolate them in k-points and interpolate them onto a denser mesh of k-points."]}, "run_times": {"this_property": ["G₀W₀@r²SCAN quasiparticle energies with their ground state, 2 runs (10 atoms, 323 bands, 100 eV screening cutoff): 15 s (16 k-points) and 57 s (4×4×4 k-mesh) on 4 vCPUs (Intel Xeon).", "r²SCAN single point with band energies (10 atoms, 75 k-points, bands at 6 k-points): 7 s on 4 vCPUs (Intel Xeon).", "G₀W₀@r²SCAN quasiparticle energies without the basis correction, with their ground state (10 atoms, 4×4×4 k-mesh, 323 bands, 100 eV screening cutoff): 31 s on 4 vCPUs (Intel Xeon).", "G₀W₀@r²SCAN quasiparticle energies with the basis correction, with their ground state (10 atoms, 4×4×4 k-mesh, 233 bands, 100 eV screening cutoff): 38 s on 4 vCPUs (Intel Xeon).", "r²SCAN+SOC single point with band energies (10 atoms, 75 k-points, with a search for the band edges over many further k-points): 17 s on 16 vCPUs (AMD EPYC).", "Together these used 14 vCPU-minutes."]}}